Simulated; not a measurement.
{"formula": "(NH4)2V(NH3)Cl5", "space_group": "Pnma", "property": "electric field gradients and quadrupole couplings", "method": {"name": "r²SCAN+U+rVV10 (U = 1 eV on V)", "program": "dft", "known_error": "In our tests on 74 crystals, none a known magnet or with a U, 83 quadrupole couplings lay typically 10% from the measured ones, but small ones can be far off, and in four salts with nearly degenerate d orbitals Fe's Mössbauer splittings were mostly 1.6 to 3 times too large."}, "notes": ["The gradients are for atoms at rest. Vzz is the tensor's principal value of largest size. A coupling is the size of eQVzz/h, for the isotope's tabulated quadrupole moment Q (Stone, IAEA, INDC(NDS)-0833, 2021). A site's number counts its element's sites in the structure's order.", "The gradients are those of the magnetic state, whose order, uneven filling of the orbitals or slight distortion can give a site a gradient or an asymmetry that the structure's symmetry forbids. Where it makes a site's atoms differ, the largest is given. An NQR line leaves out the hyperfine field of that order, which would split it.", "Our tests had no ²H, and no ¹⁴N in a molecule. Where water or a CH₃, NH₃ or NH₄ group turns, a measured coupling is an average, and can be far smaller.", "The remaining notes are on the crystal's structure and ground state.", "In our tests on oxides, the gap in r²SCAN with a U missed measured ones by 0.5 eV on average, and was about as often too wide as too narrow.", "r²SCAN+U+rVV10 can choose the wrong magnetic order, or give one to a crystal that really has none."], "caution": "Some of these results are doubtful; see the notes after them.", "structure": {"cell": {"a": 13.33, "b": 10.597, "c": 6.709}, "sites": [["V", "4c", 0.1098, 0.25, 0.1875], ["N", "4c", 0.4893, 0.25, 0.5169], ["N", "8d", 0.1376, 0.5029, 0.6645], ["H", "4c", 0.4213, 0.25, 0.4468], ["H", "8d", 0.0118, 0.6726, 0.1069], ["H", "8d", 0.0647, 0.5121, 0.7123], ["H", "8d", 0.1376, 0.5001, 0.5107], ["H", "8d", 0.1684, 0.0788, 0.7213], ["H", "8d", 0.1784, 0.5791, 0.7131], ["Cl", "4c", -0.001, 0.25, 0.459], ["Cl", "4c", 0.2148, 0.25, 0.9023], ["Cl", "4c", 0.254, 0.25, 0.3934], ["Cl", "8d", 0.1062, 0.0199, 0.1837]], "relaxed_in": "r²SCAN+U+rVV10 (U = 1 eV on V)", "starting_structure": "a calculated one from the Materials Project"}, "values": {"sites": {"V": {"Vzz_1e21_V_per_m2": -7.68, "asymmetry": 0.28, "isotope": "51V", "quadrupole_coupling_size_MHz": 9.66, "highest_NQR_line_MHz": 2.05}, "N1": {"Vzz_1e21_V_per_m2": -4.66, "asymmetry": 0.03, "isotope": "14N", "quadrupole_coupling_size_MHz": 2.3, "highest_NQR_line_MHz": 1.74}, "N2": {"Vzz_1e21_V_per_m2": 0.3, "asymmetry": 0.87, "isotope": "14N", "quadrupole_coupling_size_MHz": 0.15, "highest_NQR_line_MHz": 0.145}, "H1": {"Vzz_1e21_V_per_m2": 3.32, "asymmetry": 0.08, "isotope": "2H", "quadrupole_coupling_size_MHz": 0.23, "highest_NQR_line_MHz": 0.177}, "H2": {"Vzz_1e21_V_per_m2": 3.46, "asymmetry": 0.06, "isotope": "2H", "quadrupole_coupling_size_MHz": 0.239, "highest_NQR_line_MHz": 0.183}, "H3": {"Vzz_1e21_V_per_m2": 2.98, "asymmetry": 0.01, "isotope": "2H", "quadrupole_coupling_size_MHz": 0.206, "highest_NQR_line_MHz": 0.155}, "H4": {"Vzz_1e21_V_per_m2": 2.86, "asymmetry": 0.01, "isotope": "2H", "quadrupole_coupling_size_MHz": 0.197, "highest_NQR_line_MHz": 0.148}, "H5": {"Vzz_1e21_V_per_m2": 2.88, "asymmetry": 0.01, "isotope": "2H", "quadrupole_coupling_size_MHz": 0.199, "highest_NQR_line_MHz": 0.15}, "H6": {"Vzz_1e21_V_per_m2": 3.02, "asymmetry": 0.01, "isotope": "2H", "quadrupole_coupling_size_MHz": 0.209, "highest_NQR_line_MHz": 0.157}, "Cl1": {"Vzz_1e21_V_per_m2": 8.03, "asymmetry": 0.63, "Vzz_axis": "towards a neighbouring V", "isotope": "35Cl", "quadrupole_coupling_size_MHz": 15.9, "highest_NQR_line_MHz": 8.44}, "Cl2": {"Vzz_1e21_V_per_m2": 7.42, "asymmetry": 0.1, "Vzz_axis": "towards a neighbouring V", "isotope": "35Cl", "quadrupole_coupling_size_MHz": 14.7, "highest_NQR_line_MHz": 7.34}, "Cl3": {"Vzz_1e21_V_per_m2": 7.17, "asymmetry": 0.16, "Vzz_axis": "towards a neighbouring V", "isotope": "35Cl", "quadrupole_coupling_size_MHz": 14.2, "highest_NQR_line_MHz": 7.11}, "Cl4": {"Vzz_1e21_V_per_m2": 6.86, "asymmetry": 0.09, "Vzz_axis": "towards a neighbouring V", "isotope": "35Cl", "quadrupole_coupling_size_MHz": 13.6, "highest_NQR_line_MHz": 6.79}}}, "ground_state": {"method": "r²SCAN+U+rVV10", "program": "dft", "energy_above_hull_meV_per_atom": 0, "magnetic_order": "antiferromagnetic"}, "notes_on_the_results": {"notes": ["By Löwdin's projections, Cl1's p orbital along the axis of Vzz holds 1.76 electrons, and the two across it 1.92 each on average; Cl2's p orbital along the axis of Vzz holds 1.76 electrons, and the two across it 1.90 each on average; Cl3's p orbital along the axis of Vzz holds 1.76 electrons, and the two across it 1.90 each on average. These counts move charge from anions to cations, so they compare only between sites with like neighbours, and to about 0.03 electron. In our tests an imbalance of under 0.2 electron followed the gradient poorly.", "Where the asymmetry is near 1, Vzz's sign and axis say little.", "The remaining notes are on the crystal's structure and ground state.", "The electrons with a U may settle in several states, and this is the lowest that a search found in this cell."]}, "run_times": {"this_property": ["r²SCAN+U+rVV10 single point with electric field gradients (80 atoms, 54 k-points, spin-polarised): 3.5 min on 16 vCPUs (Intel Xeon).", "r²SCAN+U+rVV10 single point (80 atoms, 54 k-points, spin-polarised): 4.0 min on 16 vCPUs (Intel Xeon).", "Together these used 2.0 vCPU-hours."]}}